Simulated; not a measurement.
{"formula": "HfO2", "space_group": "Pca2_1", "property": "pair of antisites", "of": {"defect": "Hf and O on each other's sites", "ends_as": "another defect, in which an exchanged atom lies far from the site that it was given", "charge": 0}, "method": {"name": "r²SCAN supercell, relaxed in a fixed cell", "program": "dft", "known_error": "It wasn't checked against measurement; in seven tests a larger cell changed it by up to 0.34 eV, and may change it by more where the two atoms aren't neighbours or leave their sites."}, "notes": ["Two nearby atoms of unlike elements, from among Hf and O, were exchanged in a supercell of 96 atoms that repeats every 10.5 Å, and all atoms were relaxed in the fixed cell.", "Only the neutral defect was calculated, though in a crystal with a gap a charged one may cost less.", "An element's sites are numbered in the order in which the structure lists them.", "The values leave out spin–orbit coupling.", "The remaining notes are on the crystal's structure and ground state.", "The gap in r²SCAN is typically 20 to 30% too narrow, by our tests."], "caution": "Some of these results are doubtful; see the notes after them.", "structure": {"cell": {"a": 5.247, "b": 5.031, "c": 5.06}, "sites": [["Hf", "4a", 0.0325, 0.233, 0], ["O", "4a", 0.133, 0.43, 0.3602], ["O", "4a", 0.2321, 0.9611, 0.7499]], "relaxed_in": "r²SCAN", "starting_structure": "a calculated one from the Materials Project"}, "values": {"energy_to_exchange_two_nearby_atoms_eV": 17.27}, "ground_state": {"method": "r²SCAN", "program": "dft", "energy_above_hull_meV_per_atom": 20, "magnetic_order": "none"}, "notes_on_the_results": {"notes": ["The cheapest pair that stays exchanged is Hf–O2 (4.59 Å), whose exchange takes 17.27 eV.", "The exchanged O ends 1.9 Å and the exchanged Hf ends 1.0 Å from the site that it was given, so the energy is that of what the swap turns into, and not of a plain pair of antisites. The distances that shorten by 0.4 Å or more, to under 3.6 Å, are 1 Hf–Hf from 3.41 to 2.88 Å, 2 Hf–O from 2.81 to 2.11 Å, 1 Hf–O from 2.65 to 2.15 Å, 1 Hf–O from 3.71 to 2.18 Å, 2 Hf–O from 3.39 to 2.22 Å, 2 Hf–Hf from 4.04 to 3.24 Å and 30 more, which may include new bonds. Besides, 4 O and 2 Hf move by 0.6 to 1.9 Å.", "The crystal's gap in r²SCAN is 4.94 eV, and the swap leaves 4.0 electrons in it, about 0.4 eV above the valence band, and 2.0 electrons in it, about 2.7 eV above the valence band, and 2.0 empty states in it, about 4.3 eV above the valence band. Further empty levels lie down to about 0.3 eV under the conduction band, and further filled levels lie up to about 0.1 eV above the valence band.", "A learned potential (PET-OMat) gave DFT its first guesses, and looked for other minima only for other pairs. Also relaxed: Hf–O2 (4.42 Å), 0.28 eV higher; Hf–O2 (4.01 Å), 1.17 eV higher; Hf–O2 (4.18 Å), 1.24 eV higher; Hf–O1 (3.52 Å), 1.48 eV higher. Hf–O1 (2.03 Å), Hf–O1 (2.14 Å), Hf–O2 (2.14 Å), Hf–O2 (2.12 Å), Hf–O2 (2.23 Å), Hf–O2 (4.00 Å), Hf–O1 (3.43 Å), Hf–O1 (3.25 Å), Hf–O2 (4.07 Å), Hf–O2 (4.22 Å), Hf–O2 (4.53 Å), Hf–O2 (4.47 Å), Hf–O1 (3.70 Å) and Hf–O2 (4.16 Å) don't count, since on relaxing one of the two atoms goes back to its own site, or to another site of its element, or a like atom takes the site that it left. The relaxation kept any symmetry that the pair has, which may be all that stops its atoms from going back.", "The remaining notes are on the crystal's structure and ground state.", "The crystal lies 20 meV per atom above another structure of this formula, a measured one (COD 1528988) in space group P2_1/c."]}, "run_times": {"this_property": ["The learned potential PET-OMat, relaxations of a supercell with an antisite pair, 2 runs (96 atoms): 85 s (5 defect positions) and 2.5 min (14 defect positions) on 16 vCPUs.", "r²SCAN relaxation in a fixed cell, 20 runs (96 atoms, 9 k-points): from 83 s (5 steps) to 11 min (43 steps) on 16 vCPUs (AMD EPYC), summing to 1.9 h.", "r²SCAN single point, 39 runs (96 atoms): from 73 s (9 k-points, spin-polarised) to 2.4 min (3×3×3 k-mesh) on 16 vCPUs (AMD EPYC), summing to 68 min.", "r²SCAN single point, 2 runs (12 atoms): 8 s (72 k-points) and 16 s (216 k-points) on 4 vCPUs (AMD EPYC).", "Together these used 49 vCPU-hours.", "Its runs, timed or not, include those on the perfect crystal."]}}